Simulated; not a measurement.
{"formula": "PbThTe3", "space_group": "P2_1/m", "property": "spin–orbit splittings at the band edges", "method": {"name": "r²SCAN with spin–orbit coupling", "program": "dft", "known_error": "In our tests on 11 semiconductors with no atom heavier than tellurium, r²SCAN's split-off energies were typically 5% under the measured ones (in Carrier and Wei, arXiv:cond-mat/0403409), while its gaps are usually too narrow, and its spin splittings have had only one test against measurement (Sakano et al., arXiv:1205.3005)."}, "notes": ["The bands, and so the gap, were made self-consistent with spin–orbit coupling, with no atom moved.", "The crystal has an inversion, which with time reversal keeps every level twofold, so no band's spins are split.", "Coordinates of k are in the reciprocal axes of the conventional cell.", "The remaining notes are on the crystal's structure and ground state.", "The ground state's two gaps alone don't show whether spin–orbit coupling has inverted the bands.", "Without spin–orbit coupling, the gap in r²SCAN+rVV10 of a compound of Pb, Bi or Po can be far wider than the real one, as it is in PbTe and Bi₂Te₃.", "With spin–orbit coupling a gap in r²SCAN+rVV10 is usually too narrow, unless the bands are inverted, so it needn't be nearer the real one than the gap without."], "caution": "Some of these results are doubtful; see the notes after them.", "values": {"r²SCAN_gap_without_the_coupling_eV": 0.91, "r²SCAN_gap_with_the_coupling_eV": 0.65, "valence_top_at": "Γ", "conduction_bottom_at": "near k = (0.38, 0, −0.1)", "valence_spin_splitting_meV": 0, "valence_spin_splitting_coefficient_α_eV_Å": 0, "conduction_spin_splitting_meV": 0, "conduction_spin_splitting_coefficient_α_eV_Å": 0}, "structure": {"cell": {"a": 8.766, "b": 4.384, "c": 9.622, "beta": 111.15}, "sites": [["Pb", "2e", 0.0528, 0.25, 0.2942], ["Th", "2e", 0.5168, 0.25, 0.24], ["Te", "2e", 0.1889, 0.25, 0.6398], ["Te", "2e", 0.6557, 0.25, 0.6098], ["Te", "2e", 0.6884, 0.25, 0.9924]], "relaxed_in": "r²SCAN+rVV10", "starting_structure": "a calculated one from the Alexandria database"}, "ground_state": {"method": "r²SCAN+rVV10", "program": "dft", "energy_above_hull_meV_per_atom": 19, "magnetic_order": "none"}, "notes_on_the_results": {"notes": ["In so narrow a gap the coupling may have inverted the bands, which this calculation doesn't check.", "Without the coupling, neither edge is a threefold level that lies clear of the other bands, so no split-off energy is given."]}, "run_times": {"this_property": ["r²SCAN single point, 2 runs (10 atoms): 8 s (32 k-points) and 31 s (120 k-points) on 4 vCPUs (Intel Xeon).", "r²SCAN single point with band energies (10 atoms, 72 k-points, bands at 120 k-points): 14 s on 16 vCPUs (Intel Xeon).", "r²SCAN single point with band energies, 2 runs (10 atoms, 72 k-points): 17 s (bands at 10 k-points) and 26 s (bands at 15 k-points) on 4 vCPUs (Intel Xeon).", "r²SCAN+SOC single point with band energies (10 atoms, 48 k-points, with a search for the band edges over many further k-points): 31 s on 16 vCPUs (Intel Xeon).", "Together these used 17 vCPU-minutes."]}}